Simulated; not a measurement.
{"formula": "CaLa2Ni2", "space_group": "P4/mbm", "property": "relaxed structure and formation energy", "method": {"name": "r²SCAN", "program": "dft", "known_error": "On alloys and other crystals with few anions or none in our tests, it missed measured formation enthalpies by 0.05 eV per atom and volumes by 1.5% on average. Its competing phases and elements may have used any of our builds. Put on one zero, their energies agreed within 0.13 meV per atom in nine of ten, but about one magnetic run in fifty ended in another state."}, "notes": ["A learned potential took the relaxation's first steps, and DFT finished it. No distortion of lower symmetry was looked for, except any that an order of spins or orbitals brings, so the crystal may be unstable against one.", "The hull is built from a list of measured and predicted phases of these elements, in the same method. Most of those were relaxed by a learned potential and then loosely by DFT, which in a few left the potential's cell as it was.", "In our tests the cohesive energies of 22 transition metals missed by 0.4 eV per atom on average, and a compound carries its elements' errors in proportion.", "The states at the Fermi level are averaged over about 0.1 eV.", "The formation energy is relative to fcc Ca, double hcp La and ferromagnetic fcc Ni."], "caution": "Some of these results are doubtful; see the notes after them.", "structure": {"cell": {"a": 7.882, "c": 4.024}, "sites": [["Ca", "2a", 0, 0, 0], ["La", "4h", 0.1601, 0.6601, 0.5], ["Ni", "4g", 0.3838, 0.8838, 0]], "relaxed_in": "r²SCAN", "before_relaxation": {"source": "a calculated one from the Alexandria database", "space_group": "P4/mbm", "cell": {"a": 7.903, "c": 4.016}, "sites": [["Ca", "2a", 0, 0, 0], ["La", "4h", 0.1602, 0.6602, 0.5], ["Ni", "4g", 0.3795, 0.8795, 0]]}}, "values": {"formation_energy_eV_per_atom": -0.137, "energy_above_hull_meV_per_atom": 75, "cohesive_energy_eV_per_atom": 3.99, "band_gap_eV": 0.0, "states_at_fermi_level_per_eV_per_atom": 0.9, "unenhanced_sommerfeld_coefficient_mJ_per_K2_per_mol_of_atoms": 2.11, "density_g_per_cm3": 5.78, "volume_Å3_per_atom": 25.0, "magnetic_order": "none", "dimensions_of_bonding": 3, "is_polar": false, "nearest_neighbours_Å": {"Ni–Ni": 2.59, "La–Ni": 2.98, "Ca–Ni": 3.16}, "neighbours": {"Ca": "4 Ni at 3.16 Å, 8 La at 3.58 Å and 2 Ca at 4.02 Å", "La": "6 Ni (4 at 2.98 and 2 at 3.20 Å), 1 La at 3.57 Å and 4 Ca at 3.58 Å", "Ni": "1 Ni at 2.59 Å, 6 La (4 at 2.98 and 2 at 3.20 Å) and 2 Ca at 3.16 Å"}, "lowest_mixture_of_other_formulas": [{"formula": "LaNi", "space_group": "Cmcm", "share_of_atoms": 0.8, "formation_energy_eV_per_atom": -0.264, "structure_is_from": "the Materials Project"}, {"formula": "Ca", "share_of_atoms": 0.2}], "energy_above_that_mixture_meV_per_atom": 75}, "notes_on_the_results": {"notes": ["In a separate calculation of its elastic constants at 0 K, a strain lowered the structure's energy, so it came out mechanically unstable. These values are for it undistorted.", "Another structure of this formula, one from Alexandria in space group Cmmm, lies 71 meV per atom below the crystal. That structure has a formation energy of −0.207 eV per atom and 26.5 Å³ per atom, and is listed with 5 atoms in its primitive cell. On its own mesh of k-points, that structure's gap is zero in r²SCAN.", "The relaxed crystal is itself among the listed phases, one built by analogy with a form of La₂MgNi₂.", "No lower state came from starting with parallel or opposed spins."]}, "run_times": {"relaxation_and_ground_state": ["The learned potential PET-OMat, first guess at the structure, which DFT may not use (10 atoms): 8 s on 4 vCPUs (Intel Xeon).", "r²SCAN single point, 10 runs (10 atoms): from 17 s (160 k-points, light settings) to 2.0 min (160 k-points, spin-polarised, light settings) on 4 vCPUs (Intel Xeon), summing to 7.2 min.", "r²SCAN relaxation (10 atoms, 160 k-points, 5 steps): 20 s on 16 vCPUs (Intel Xeon).", "r²SCAN single point with band energies (10 atoms, 180 k-points, bands at 109 k-points): 14 s on 16 vCPUs (AMD EPYC).", "Together these used 39 vCPU-minutes."]}}